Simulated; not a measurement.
{"formula": "BiGeSbO6", "space_group": "P-31c", "property": "dielectric response", "method": {"name": "r²SCAN perturbation theory, at 0 K", "program": "dft", "known_error": "In our tests of r²SCAN on salts of Pb or Bi, without spin–orbit coupling, the static permittivity was typically 17% from the measured one and up to 68% (12 crystals), and no electronic permittivity under 10 was compared with a measurement."}, "notes": ["The indices and the reflectance, at normal incidence, hold well below the gap and above the vibrations, and the polarisability is by Clausius and Mossotti's relation. A single permittivity is a mean over directions, and the single index and the reflectance follow from the mean electronic permittivity. The principal indices are listed lowest first, and the birefringence is their spread.", "Tensors have x along a and y in the plane of a and b, and a Born tensor is that of the atom at its site's listed position, with a row for each direction of the field.", "The listed frequencies are harmonic, at Γ and transverse, with each degenerate set given once. Stability away from Γ wasn't calculated.", "The remaining notes are on the crystal's structure and ground state.", "With spin–orbit coupling a gap in r²SCAN is usually too narrow, so it needn't be nearer the real one than the gap without."], "caution": "Some of these results are doubtful; see the notes after them.", "values": {"static_permittivity": 24.5, "electronic_permittivity": 4.63, "ionic_permittivity": 19.9, "refractive_index": 2.15, "principal_refractive_indices": [2.152, 2.152, 2.152], "birefringence": 0.001, "reflectance_below_the_gap": 0.134, "electronic_polarisability_Å3_per_formula_unit": 15.0, "static_permittivity_tensor": [[22.2, 0, 0], [0, 22.2, 0], [0, 0, 29.1]], "electronic_permittivity_tensor": [[4.63, 0, 0], [0, 4.63, 0], [0, 0, 4.63]], "born_charges_e": [{"site": "Bi", "mean": 5.1, "tensor": [[4.75, -0.13, 0], [0.13, 4.75, 0], [0, 0, 5.79]]}, {"site": "Ge", "mean": 4.19, "tensor": [[4.44, 0, 0], [0, 4.44, 0], [0, 0, 3.69]]}, {"site": "Sb", "mean": 4.8, "tensor": [[5.02, 0, 0], [0, 5.02, 0], [0, 0, 4.35]]}, {"site": "O", "mean": -2.35, "tensor": [[-2.29, 0.13, 0.6], [0.15, -2.45, -1.09], [0.57, -0.97, -2.31]]}], "infrared_active_frequencies_cm-1": [77, 101, 106, 166, 212, 258, 304, 337, 388, 467, 493, 533, 611, 646], "permittivity_that_each_adds": [0.01, 6.99, 6.16, 0.01, 0.06, 0.58, 0.86, 0.02, 2.61, 1.33, 0.89, 0.21, 0.07, 0.07], "other_optical_frequencies_cm-1": [98, 132, 150, 164, 244, 307, 324, 331, 341, 352, 463, 524, 561, 583, 645, 648, 681, 686, 693, 702], "highest_polar_longitudinal_frequency_cm-1": 701}, "structure": {"cell": {"a": 5.139, "c": 10.026}, "sites": [["Bi", "2b", 0, 0, 0], ["Ge", "2c", "1/3", "2/3", 0.25], ["Sb", "2d", "2/3", "1/3", 0.25], ["O", "12i", 0.0121, 0.378, 0.1433]], "relaxed_in": "r²SCAN", "starting_structure": "a calculated one from the Alexandria database"}, "ground_state": {"method": "r²SCAN", "program": "dft", "energy_above_hull_meV_per_atom": 3, "magnetic_order": "none"}, "notes_on_the_results": {"notes": ["The k-mesh may be coarse for the vibrations. It wasn't refined further, since a small error in their forces would change the static permittivity by under 4%.", "Of the 19.9 that the ions add to the mean permittivity, 6.99 comes from the vibration at 101 cm⁻¹ (kinetic energy 58% Bi, 17% Sb and 16% O), 6.16 from that at 106 cm⁻¹ (55% Bi, 28% O and 12% Sb) and 2.61 from that at 388 cm⁻¹ (86% O). The polar vibrations' mean frequency, weighted by what each adds and taken over inverse squares, is 125 cm⁻¹.", "The lowest optical vibration's kinetic energy is 99% Bi, and the highest one's 79% O and 12% Sb.", "The structure's symmetry forbids piezoelectricity.", "The remaining notes are on the crystal's structure and ground state.", "Without spin–orbit coupling, a wide gap in r²SCAN of an oxide of Bi is typically within about 10% of the measured edge of absorption."]}, "run_times": {"this_property": ["r²SCAN DFPT Γ-point phonons, permittivity and Born charges with their ground state (18 atoms, 48 k-points, further k-points of its own for the field's response): 47 s on 16 vCPUs (Intel Xeon)."]}}